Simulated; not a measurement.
{"formula": "BaMgHgCl6", "space_group": "P312", "property": "refractive index and optical absorption", "method": {"name": "r²SCAN+rVV10 by independent particles, moved to HSE06's gap, without excitons, local fields, phonons or spin–orbit coupling", "program": "dft", "known_error": "In our tests on 54 crystals with direct gaps over 1.2 eV, it missed the refractive index measured below the gap by 3% on average, while Abbe numbers were about a quarter too high, and absorption near the edge was often only half the measured."}, "notes": ["If p, d or f levels of Hg form a band edge, spin–orbit coupling mixes them, which can brighten a weak or forbidden transition, though not one that parity forbids, and can shrink the spread between polarisations.", "The onsets rest on HSE06's gap, which is too narrow in such halides, and leave out excitons, which lower a real edge and so take back part of that error. In our tests on five, that gap lay from 1.5 eV under the measured edge of absorption to 0.3 above it.", "Coordinates of k are in the reciprocal axes of the conventional cell.", "The remaining notes are on the crystal's structure and ground state.", "The gap of a halide in r²SCAN+rVV10 is typically 25 to 35% too narrow, by our tests."], "structure": {"cell": {"a": 6.713, "c": 6.542}, "sites": [["Ba", "1a", 0, 0, 0], ["Mg", "1d", "1/3", "2/3", 0.5], ["Hg", "1f", "2/3", "1/3", 0.5], ["Cl", "6l", 0.0183, 0.3785, 0.7248]], "relaxed_in": "r²SCAN+rVV10", "starting_structure": "a calculated one from the Alexandria database"}, "values": {"refractive_index_at_long_wavelengths": 1.77, "electronic_permittivity": 3.12, "refractive_index_at_589_nm": 1.8, "refractive_index_at_589_nm_by_polarisation": {"across c": 1.81, "along c": 1.78}, "birefringence_at_long_wavelengths": 0.02, "birefringence_at_589_nm": 0.023, "abbe_number": 32, "onset_of_direct_absorption_at_1_per_μm_eV": 4.55, "onset_above_band_gap_eV": 0.31, "onset_of_direct_absorption_at_10_per_μm_eV": 5.14, "direct_absorption_at_589_nm_per_μm": 0, "efficiency_of_an_ideal_solar_cell_0.5_μm_thick_by_direct_absorption_percent": 0.0}, "ground_state": {"method": "r²SCAN+rVV10", "program": "dft", "energy_above_hull_meV_per_atom": 59, "magnetic_order": "none"}, "notes_on_the_results": {"notes": ["Every transition is moved up by 0.87 eV, which makes the least direct gap 4.33 eV, as in HSE06. The band gap in HSE06 is 4.24 eV, and without phonons nothing is absorbed between the two.", "The transition across r²SCAN+rVV10's least direct gap, at a point near k = (0, 0, 0.03), is weak: its Kane energy 2|p|²/m is 0.16 eV, as a mean over polarisations (0.24 across c and 0.00 along c). That is summed over the 2 transitions within about 0.03 eV of the lowest. The first transition at that point whose mean Kane energy is 1 eV or more lies 0.64 eV higher.", "Some polarisation reaches 1 per μm at 4.49 eV, and at 4.62 eV all of them do, a spread of 0.13 eV. By axis, it is first reached at 4.49 eV across c and 4.62 eV along c.", "Up to 11 eV, the mean ε₂, smoothed by 0.1 eV, has peaks of 2.5 at 5.7 eV, 1.9 at 7.0 eV, 3.5 at 8.6 eV and 3.9 at 9.8 eV."]}, "run_times": {"this_property": ["HSE06 single point with band energies (9 atoms, 3×3×3 k-mesh, bands at 8 k-points): 31 s on 16 vCPUs (Intel Xeon).", "r²SCAN+rVV10 single point with independent-particle optics (9 atoms, 81 k-points, 92 bands, k·p interpolation between the k-points): 63 s on 4 vCPUs (Intel Xeon).", "r²SCAN+rVV10 single point with independent-particle optics (9 atoms, 81 k-points, 1 k-point for the optics, 25 empty bands): 40 s on 4 vCPUs (Intel Xeon).", "Together these used 15 vCPU-minutes."]}}